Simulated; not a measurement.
{"series": "SiH3N(CH3)2* → SiH2N(CH3)2* + H* on PtSi(011)", "what_changes": "the layer that covers the face", "about": "These values are gathered from the members' own records, and the series may have further members that aren't given here. A pair of members is compared in the methods that have both. The methods disagree on it if two put it in opposite orders, each by more than any stated margin, and it's otherwise too close to tell if one is within that margin. Signs are counted likewise. A percentage is null where the mean size is within the margin. Agreement between methods doesn't show that they're right.", "quantities": [{"quantity": "the top above the free molecule, in eV", "methods_and_checks": ["Plane-wave PAW DFT. rev-vdW-DF2 made the structures and vibrations, from starts that learned potentials proposed, and r²SCAN+rVV10, optB88-vdW and RPBE are single points on those structures. optB88-vdW is close kin to rev-vdW-DF2, so their agreement shows little. RPBE has no dispersion, so it binds large fragments too weakly, to the slab and to each other. A star marks what is adsorbed. Energies are electronic, with no zero-point energy unless they say so. PET-MAD ran with D3 dispersion. A covered cell keeps its whole layer, and no barrier to getting through that is counted. Against 15 barriers of small molecules on Ru, Rh, Ir and NiAl, derived from measurements (three are those of functionals that match molecular beams, one of them RPBE), the mean absolute error was 0.41 eV (46% of the mean size) in rev-vdW-DF2, 0.50 (55%) in r²SCAN+rVV10, 0.35 (39%) in optB88-vdW and 0.16 (18%) in RPBE. On average rev-vdW-DF2 put the 7 from the gas 0.56 eV (77%) too low, the 5 splittings on the surface 0.29 eV (31%) too low and the 3 recombinations 0.28 eV (22%) too high. In rev-vdW-DF2, 29 differences between them of over 0.2 eV (0.87 on average) were 58% off, and 86% had the right sign. So rev-vdW-DF2 missed our pass mark (0.2 eV and 25%, with differences under 50% off and 85% right in sign). RPBE met it. Trends between faces are barely tested. No measured case had a halogen, a precursor or a large ligand, or was on Mo or a silicide. That check is of clean faces. Among spectators only two values were checked, water's binding among O on Ru and CO's barrier to burning among O on Rh (with 0.44 of a layer, against the measured 0.5), and the mean absolute error was 0.18 eV (20% of the mean size) in rev-vdW-DF2, 0.33 (37%) in r²SCAN+rVV10, 0.18 (21%) in optB88-vdW and 0.27 (30%) in RPBE. These are too few for a pass."], "members": [{"member": "none", "rev-vdW-DF2": -1.05, "r²SCAN+rVV10": -1.29, "optB88-vdW": -1.0, "RPBE": 0.17}, {"member": "CH2CHCH2*, 6 in the cell, or 3.8 a nm²", "note": "Its own record lists doubts.", "rev-vdW-DF2": -0.05, "r²SCAN+rVV10": -0.18, "optB88-vdW": -0.18, "RPBE": 1.6}, {"member": "CH3*, 6 in the cell, or 3.8 a nm²", "note": "Its own record lists doubts.", "rev-vdW-DF2": -0.64, "r²SCAN+rVV10": -0.84, "optB88-vdW": -0.62, "RPBE": 0.82}, {"member": "N(CH3)2*, 6 in the cell, or 3.8 a nm²", "note": "Its own record lists doubts.", "rev-vdW-DF2": -0.11, "r²SCAN+rVV10": -0.46, "optB88-vdW": -0.12, "RPBE": 2.07}, {"member": "PF3*, 6 in the cell, or 3.8 a nm²", "note": "Its own record lists doubts.", "rev-vdW-DF2": -0.54, "r²SCAN+rVV10": -0.84, "optB88-vdW": -0.53, "RPBE": 1.22}, {"member": "F*, 8 in the cell, or 5.1 a nm²", "note": "The Si–H distance is already 1.91 Å in the minimum before this saddle, which is past what counts as a bond. Its own record lists doubts. ", "rev-vdW-DF2": -0.3, "r²SCAN+rVV10": -0.36, "optB88-vdW": -0.35, "RPBE": 1.11}, {"member": "Cl*, 10 in the cell, or 6.3 a nm²", "note": "Its own record lists doubts.", "rev-vdW-DF2": 0.49, "r²SCAN+rVV10": 0.53, "optB88-vdW": 0.5, "RPBE": 2.5}, {"member": "Si*, 25 in the cell, or 15.8 a nm²", "note": "Its own record lists doubts.", "rev-vdW-DF2": -0.28, "r²SCAN+rVV10": -0.41, "optB88-vdW": -0.4, "RPBE": 0.95}, {"member": "Pt*, 28 in the cell, or 17.7 a nm²", "note": "Its own record lists doubts.", "rev-vdW-DF2": -1.27, "r²SCAN+rVV10": -1.47, "optB88-vdW": -1.31, "RPBE": -0.12}], "agreement": {"margin": 0.05, "all methods but RPBE": {"on_each_member's_sign": {"agree": 8, "disagree": 0, "too_close_to_tell": 1}, "on_each_pair's_order": {"agree": 31, "disagree": 2, "too_close_to_tell": 3}}, "all methods": {"on_each_member's_sign": {"agree": 2, "disagree": 7}, "on_each_pair's_order": {"agree": 29, "disagree": 4, "too_close_to_tell": 3}}, "r²SCAN+rVV10 against rev-vdW-DF2": {"on_each_member's_sign": {"agree": 8, "disagree": 0, "too_close_to_tell": 1}, "on_each_pair's_order": {"agree": 32, "disagree": 1, "too_close_to_tell": 3}, "mean_difference": -0.174, "mean_absolute_difference_as_percent_of_the_mean_size": 34.9, "mean_absolute_difference_in_changes_between_members_as_percent_of_their_mean_size": 22.6}, "optB88-vdW against rev-vdW-DF2": {"on_each_member's_sign": {"agree": 8, "disagree": 0, "too_close_to_tell": 1}, "on_each_pair's_order": {"agree": 34, "disagree": 1, "too_close_to_tell": 1}, "mean_difference": -0.0289, "mean_absolute_difference_as_percent_of_the_mean_size": 9.3, "mean_absolute_difference_in_changes_between_members_as_percent_of_their_mean_size": 11.5}, "RPBE against rev-vdW-DF2": {"on_each_member's_sign": {"agree": 2, "disagree": 6, "too_close_to_tell": 1}, "on_each_pair's_order": {"agree": 32, "disagree": 3, "too_close_to_tell": 1}, "mean_difference": 1.56, "mean_absolute_difference_as_percent_of_the_mean_size": 297.5, "mean_absolute_difference_in_changes_between_members_as_percent_of_their_mean_size": 68.6}}}]}